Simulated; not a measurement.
{"formula": "Al2SnSe4", "space_group": "I4/m", "property": "spin–orbit splittings at the band edges", "method": {"name": "r²SCAN with spin–orbit coupling", "program": "dft", "known_error": "In our tests on 11 semiconductors with no atom heavier than tellurium, r²SCAN's split-off energies were typically 5% under the measured ones (in Carrier and Wei, arXiv:cond-mat/0403409), while its gaps are usually too narrow, and its spin splittings have had only one test against measurement (Sakano et al., arXiv:1205.3005)."}, "notes": ["The bands, and so the gap, were made self-consistent with spin–orbit coupling, with no atom moved.", "The crystal has an inversion, which with time reversal keeps every level twofold, so no band's spins are split.", "Coordinates of k are in the reciprocal axes of the conventional cell."], "caution": "The crystal's structure or ground state is in some doubt; see the notes after the results.", "values": {"r²SCAN_gap_without_the_coupling_eV": 0.77, "r²SCAN_gap_with_the_coupling_eV": 0.74, "valence_top_at": "near k = (0.35, 0.1, 0.08)", "conduction_bottom_at": "Γ", "valence_spin_splitting_meV": 0, "valence_spin_splitting_coefficient_α_eV_Å": 0, "conduction_spin_splitting_meV": 0, "conduction_spin_splitting_coefficient_α_eV_Å": 0}, "structure": {"cell": {"a": 7.735, "c": 6.154}, "sites": [["Al", "4d", 0, 0.5, 0.25], ["Sn", "2a", 0, 0, 0], ["Se", "8h", 0.1808, 0.3454, 0]], "relaxed_in": "r²SCAN+rVV10", "starting_structure": "a calculated one from the Alexandria database"}, "ground_state": {"method": "r²SCAN+rVV10", "program": "dft", "energy_above_hull_meV_per_atom": 97, "magnetic_order": "none"}, "notes_on_the_results": {"notes": ["Without the coupling, neither edge is a threefold level that lies clear of the other bands, so no split-off energy is given.", "The remaining notes are on the crystal's structure and ground state.", "Another structure of this formula, one built by analogy with a form of PbAl₂Se₄, in space group Cccm, lies 69 meV per atom below the crystal.", "At its size, the gap in r²SCAN+rVV10 is typically 20 to 40% too narrow, by our tests, and can be under half the real one."]}, "run_times": {"this_property": ["r²SCAN single point, 2 runs (7 atoms): 6 s (45 k-points) and 9 s (192 k-points) on 4 vCPUs (AMD EPYC).", "r²SCAN single point with band energies, 3 runs (7 atoms, 5×5×5 k-mesh): from 9 s (bands at 34 k-points) to 50 s (bands at 108 k-points) on 4 vCPUs, summing to 70 s.", "r²SCAN+SOC single point with band energies (7 atoms, 96 k-points, with a search for the band edges over many further k-points): 9 s on 16 vCPUs (AMD EPYC).", "Together these used 8.1 vCPU-minutes."]}}